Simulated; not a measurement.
{"formula": "BaSb2Se4", "space_group": "P2_1/c", "property": "point defect", "of": {"defect": "Te on Sb's site", "site": ["Sb", "4e", 0.0106, 0.5058, 0.3551]}, "method": {"name": "r²SCAN+rVV10 supercell at one k-point, searched from several starting structures in PBEsol, corrected for its size, and set against HSE06's band edges", "program": "VASP 6.6.1, with our DFT code for the band edges and the permittivity, and pydefect 0.10.1 for the correction"}, "notes": ["Charges from +1 to −1 were calculated, in a supercell of 112 atoms whose images lie 12.5 Å apart. There, at one mean-value k-point, away from Γ, VASP relaxed 13 defect structures with PBEsol, and then, with r²SCAN+rVV10, the best at each charge that the defect held. A relaxation stops, often at its first step in the second functional, once it is predicted to gain under 4 meV more in the first or 8 meV in the second, and that gain is counted. One that runs out of steps may have up to 50 meV left. The size correction (after Kumagai and Oba) uses a static permittivity of 17 to 50 by axis. Of three sites it is on the one that is lowest at a charge of +1, by 0.04 and 0.17 eV in PBEsol. Its other charges were started only there, and on another site its levels may differ. Of the four sites that Sb has, only three were calculated.", "Only the nearest neighbours are listed, so longer bonds may be left out.", "The remaining notes are on the crystal's structure and ground state.", "The gap in r²SCAN+rVV10 is typically 20 to 30% too narrow, by our tests."], "values": {"host_band_gap_eV": 1.64, "stable_charges": [1, -1], "transition_levels": [{"charges": "+1/-1", "above_valence_band_eV": 0.91, "below_conduction_band_eV": 0.74}], "formation_energy_with_fermi_level_at_valence_band_top_eV": {"+1": -0.38, "-1": 1.43}, "formation_energy_with_fermi_level_in_mid_gap_eV": 0.44, "growth_for_these_energies": {"favours_the_defect": "most", "chemical_potentials_from_elements_at_0_K_eV": {"Te": -0.03, "Sb": -0.73}, "in_equilibrium_with": ["solid Te₂Se from our own calculations", "solid TeSe₂ from the Materials Project", "solid BaTeSe₃ (structure by analogy)"]}}, "structure": {"cell": {"a": 8.572, "b": 20.863, "c": 12.495, "beta": 132.21}, "sites": [["Ba", "4e", 0.1572, 0.1913, 0.1053], ["Ba", "4e", 0.3378, 0.7039, 0.8951], ["Sb", "4e", 0.0106, 0.5058, 0.3551], ["Sb", "4e", 0.1611, 0.6224, 0.1422], ["Sb", "4e", 0.3773, 0.1108, 0.882], ["Sb", "4e", 0.3956, 0.0347, 0.5936], ["Se", "4e", 0.0168, 0.0362, 0.6654], ["Se", "4e", 0.1906, 0.6454, 0.3595], ["Se", "4e", 0.2017, 0.2172, 0.8564], ["Se", "4e", 0.2321, 0.1553, 0.5717], ["Se", "4e", 0.2343, 0.5879, 0.6787], ["Se", "4e", 0.3174, 0.7301, 0.1461], ["Se", "4e", 0.3643, 0.0584, 0.0695], ["Se", "4e", 0.3978, 0.0758, 0.3967]], "relaxed_in": "r²SCAN+rVV10", "starting_structure": "a measured one from the Crystallography Open Database"}, "ground_state": {"method": "r²SCAN+rVV10", "program": "our DFT code", "energy_above_hull_meV_per_atom": 0, "magnetic_order": "none"}, "notes_on_the_results": {"notes": ["Aligned by the mean electrostatic potential, HSE06's valence-band top lies 0.21 eV below r²SCAN+rVV10's, and its conduction-band bottom 0.16 eV above r²SCAN+rVV10's, whose gap is 1.27 eV with the supercell's settings. These values leave out spin–orbit coupling, which narrows the ground state's gap by 0.07 eV. Unless it is said below, a deep level stays put while those edges move, so its depth changes by that edge's shift.", "The level (+1/−1) takes more than one electron at once (negative U), and there the charge 0 lies 0.14 eV higher with its electron self-trapped (and its self-interaction taken out).", "At a charge of +1, it has 4 Se at 2.52 to 3.06 Å, where Sb had 4 Se at 2.56 to 3.08 Å. At a charge of −1, it has 2 Se at 2.51 to 2.59 Å, where Sb had 4 Se at 2.56 to 3.08 Å (of which 2 Se are now 3.34 to 3.46 Å away), and lies 0.5 Å off the site, and one Se atom has moved 0.9 Å away from the defect's site.", "The following capture's numbers are only for information, and aren't settled, since one of its two states is never stable. At a charge of 0 the defect can capture a hole from the valence-band top, which frees 1.04 eV. The atoms then move, by 8.0 amu^½ Å in mass-weighted distance, and give 0.54 eV to phonons, so the emission peaks at 0.50 eV. Of that relaxation, 0.06 eV is the correction for the cell's size, mostly for the ions' polarisation beyond it. The motion and its forces are only those within the cell. By the forces that set off that motion, the phonons' mean energy is 13 meV, and so the Huang–Rhys factor is 43. That makes the band 0.19 eV wide at half its height in the cold, and 0.40 eV at 300 K. The two states' parabolas cross 0.12 eV up, which is the classical barrier to capture without light. Any error in HSE06's gap passes into these energies. This capture is at the level (+1/0), 1.04 eV above the valence-band top and 0.60 eV below the conduction-band bottom. That isn't among the levels above, since the state at a charge of 0 misses being stable by 0.14 eV where it comes nearest. In that state the electron traps itself. 28% of its orbital is on one Te, with 31% in all on two Se, up to 6.2 Å away. The Te's 5 bonds to Se, of 2.52 to 3.19 Å, change by between −0.06 and +0.38 Å. The Te moves 0.21 Å relative to those neighbours. Another bond of 2.87 Å, between one Sb and one Se, lengthens by 0.23 Å.", "With the Fermi level at the valence-band top, the formation energy is 0.66 eV at a charge of 0. By these runs that charge is never stable.", "With the Fermi level less than 0.38 eV above the valence-band top, or less than 0.22 eV below the conduction-band bottom, its energy is below zero, so it would form until it had pushed the Fermi level back."], "on_the_method": {"known_error": "Twenty donors' levels were 0.15 eV from measured ones on average, but the seven deeper than 0.1 eV were 0.4 off and the worst 1.4; formation energies were 0.5 eV off for Schottky and Frenkel pairs, nearly all in halides, and a like calculation of neutral oxygen vacancies was 0.8 eV off."}}, "run_times": {"this_property": ["Our DFT code, r²SCAN single point, 2 runs (56 atoms): 21 s (8 k-points) and 43 s (24 k-points) on 16 vCPUs (AMD EPYC).", "Our DFT code, r²SCAN single point with band energies, 6 runs (56 atoms, 8 k-points): from 32 s (bands at 11 k-points) to 1.9 min (bands at 53 k-points) on 16 vCPUs (AMD EPYC), summing to 7.0 min.", "Our DFT code, r²SCAN single point with band energies (56 atoms, 16 k-points, bands at 4 k-points): 3.2 min on 4 vCPUs (Intel Xeon).", "Our DFT code, HSE06 single point with band energies (56 atoms, 4 k-points, bands at 3 k-points): 95 min on 32 vCPUs (Intel Xeon).", "Our DFT code, r²SCAN DFPT Γ-point phonons, permittivity and Born charges with their ground state (56 atoms, 12 k-points, further k-points of its own for the field's response): 17 min on 16 vCPUs (AMD EPYC).", "Our DFT code, r²SCAN DFPT Γ-point phonons with their ground state (56 atoms, 36 k-points): 32 s on one H100 GPU.", "pydefect, finite-size charge corrections, 21 runs: 2 to 7 s each on 4 vCPUs (AMD EPYC), summing to 62 s.", "Its runs, timed or not, include those on the perfect crystal, and any on an element, but not those behind its hull of competing phases."]}}